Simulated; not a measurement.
{"material": "amorphous SiO₂/largely crystalline HfO₂ with an oxide layer of 75% V and 25% Lu", "family": "dipole layers between amorphous silica and largely crystalline hafnia", "design": {"dopant": "Lu", "codopant": "V", "share": 75}, "added_cations_1e14_per_cm2": {"Lu": 1.81, "V": 5.44}, "method": "Learned potentials made this structure. NEP89 quenched the two films, and PET-MAD relaxed them, and then, with every mass set to 25 u, melted the middle of the stack at 5000 K, held it at 3200 K for 4.5 ps, cooled it to 1400 K in 9 ps and then to 100 K, and relaxed it. r²SCAN at 500 eV (PAW, Γ point, dipole correction) then relaxed it for up to 12 steps, towards 0.12 eV/Å. Atoms tagged 0 stayed where the potentials put them, and those tagged 2 moved as one body. The undoped stacks' and crystalline oxides' values were calculated beforehand in the DFT code, with the same PAW files. A threshold shift is the vacuum step of a blank, which is the same stack with a layer of HfO₂, less this stack's.", "check_against_measurements": "This method missed its check: for six elements, differences between mean shifts were 0.32 V off, where 0.25 was allowed and predicting no change gives 0.44. That supports a large change's direction, and not its size. The other quantities are unchecked. No measured shift was compared for Lu. No measured shift was compared for V.", "limits": "There is no silicon channel, gate metal or fixed charge, and the layer was put at the interface by hand. The potentials have no explicit long-range electrostatics. PET-MAD's energies favour large dipoles more than r²SCAN's do, so it probably exaggerates differences between layers. The slab's free faces can set its gap. The melt's height is fixed by an assumed volume for each oxide, which the added thickness mostly repeats.", "note": "This is one small glass. Its step scatters from glass to glass by 0.6 to 1.2 V, depending on the layer, so only the mean of many is a prediction. A state's shares are as the DFT code divides it among the atoms, and another division would give other shares.", "zero_of_the_shifts": "The blank only adds HfO₂ to HfO₂, which should shift nothing, yet its vacuum step lies 0.26 ± 0.05 V from that of the stack with no layer, for an unknown cause. So the zero of these shifts is unsure by about that much, and those from the blank were mostly more negative than the measured ones. This layer's mean shift is negative from the blank and positive from the stack with no layer, so the calculation doesn't show which way it moves a threshold.", "threshold_shift_of_all_cells_V": {"mean": -0.112, "standard_error": 0.066, "cells": 127, "mean_from_the_stack_with_no_layer": 0.15}, "r2SCAN": {"vacuum_step_hafnia_less_silica_eV": -0.864, "slab_gap_eV": 1.172, "highest_filled_state_shares": {"Si": 0.0, "O": 0.95, "Hf": 0.05, "Lu": 0.0, "V": 0.0}, "lowest_empty_state_shares": {"Si": 0.0, "O": 0.25, "Hf": 0.03, "Lu": 0.0, "V": 0.72}, "threshold_shift_V": -1.157, "largest_force_left_eV_per_angstrom": 0.038, "dopants": {"Lu": {"effective_coordination_number": 5.69, "oxygen_bond_angstrom": 2.225, "share_of_its_oxygens_on_Si": 0.1, "share_of_its_oxygens_on_Hf": 0.9}, "V": {"effective_coordination_number": 3.84, "oxygen_bond_angstrom": 1.725, "share_of_its_oxygens_on_Si": 0.25, "share_of_its_oxygens_on_Hf": 0.54}}, "Si_O_Si_bridges": 41, "oxygens_on_one_Si": 14, "O_O_bonds": 0}, "structure_from_the_learned_potentials": {"cell_angstrom": [10.5, 10.5, 30.0], "elements": "Si O O Si O O Si O O O O O O O O O O O Si Si O Si O O O O Si Si O O Si O O Si Si O Si O Si Si O O O O Si Si O O O O O O O Si Si O O O Si Si Si O O Si O O O Si O O O Si O Hf Hf O Hf O O O Hf O O Hf O O O O O O Hf Hf Hf O O O O Hf O Hf Hf O O Hf Hf O O Hf O Hf Hf O Hf O Hf O Hf O O O O O Hf O O Hf O O O Hf O O O O O O O O O O O Hf O Hf Lu O O O O O O O O V O V Lu O O O V O O O O V V V O O", "tags": "11011001011100100110111101100100010001010000011110010010001101101000101011122212211221222112121122221112122112222112111122112212112121122122111211111111111111111111111111", "positions_angstrom": [[5.317, 9.767, 11.011], [3.413, 6.836, 9.924], [6.627, 9.704, 5.588], [10.266, 0.935, 11.504], [6.78, 7.118, 9.891], [6.718, 4.893, 7.782], [4.509, 2.993, 8.495], [5.889, 2.906, 9.323], [7.6, 8.615, 7.88], [3.375, 6.997, 12.704], [5.144, 5.659, 11.264], [7.209, 0.722, 14.321], [5.556, 5.339, 5.445], [1.045, 4.351, 6.106], [4.039, 9.744, 10.002], [8.348, 3.036, 8.446], [1.243, 9.675, 5.719], [7.439, 4.672, 10.386], [0.592, 5.972, 11.299], [0.204, 8.68, 6.496], [5.126, 8.309, 11.676], [8.273, 1.741, 13.567], [3.816, 5.681, 18.208], [0.743, 7.404, 10.472], [4.457, 6.346, 7.565], [7.956, 3.319, 13.367], [4.223, 6.986, 11.332], [7.862, 9.688, 6.665], [9.864, 2.401, 6.408], [1.305, 4.697, 10.559], [4.021, 10.445, 8.605], [7.293, 3.114, 5.997], [2.915, 6.08, 5.472], [1.257, 3.109, 10.104], [3.371, 5.82, 8.627], [4.822, 3.277, 6.916], [7.117, 3.914, 9.026], [8.76, 0.989, 12.177], [1.555, 5.878, 6.361], [6.707, 5.965, 11.018], [3.652, 4.265, 9.045], [3.831, 10.454, 5.484], [1.917, 5.953, 7.943], [3.85, 1.557, 8.694], [6.113, 4.17, 6.443], [0.496, 1.24, 14.411], [6.707, 9.745, 10.177], [0.929, 3.878, 18.622], [5.152, 0.698, 11.768], [1.891, 1.73, 6.337], [5.171, 9.845, 7.623], [2.508, 2.314, 10.882], [8.015, 0.734, 7.154], [0.844, 2.901, 6.842], [9.56, 6.526, 16.245], [9.223, 9.119, 5.987], [2.683, 10.059, 7.769], [0.941, 3.118, 8.455], [0.024, 8.723, 9.753], [7.488, 8.499, 9.478], [2.395, 0.167, 6.282], [9.577, 5.527, 11.56], [6.509, 8.748, 15.906], [8.362, 2.306, 6.975], [0.216, 10.144, 10.587], [4.749, 7.971, 5.566], [0.517, 7.113, 6.104], [4.431, 6.442, 5.95], [8.976, 8.412, 10.034], [0.293, 8.938, 8.103], [10.444, 2.309, 10.666], [5.069, 9.499, 6.024], [10.238, 7.311, 20.921], [5.318, 1.987, 20.118], [0.835, 8.959, 20.315], [3.683, 9.047, 22.736], [4.8, 7.299, 23.024], [6.165, 0.296, 24.497], [4.593, 7.398, 20.845], [3.682, 5.552, 22.736], [4.798, 0.298, 23.022], [9.395, 5.436, 19.335], [9.492, 1.76, 14.657], [7.464, 9.041, 24.125], [3.683, 2.05, 22.734], [2.751, 9.543, 19.746], [8.933, 5.545, 22.736], [6.21, 2.042, 22.538], [8.608, 0.292, 24.547], [7.233, 6.272, 12.506], [8.644, 5.21, 13.234], [2.215, 9.046, 24.129], [4.783, 5.597, 20.053], [3.359, 3.8, 24.548], [1.536, 7.166, 19.118], [5.018, 3.303, 18.354], [8.608, 3.79, 24.546], [4.798, 3.801, 23.022], [8.613, 7.294, 24.553], [7.46, 2.041, 24.123], [0.299, 9.558, 16.945], [4.572, 8.078, 17.991], [2.403, 9.274, 17.176], [2.212, 2.048, 24.124], [2.727, 7.24, 17.455], [0.916, 3.798, 24.498], [8.935, 9.041, 22.735], [0.801, 5.479, 20.342], [5.333, 2.847, 15.655], [10.052, 7.293, 23.028], [10.048, 3.793, 23.023], [0.964, 9.037, 22.545], [7.463, 5.542, 24.125], [10.467, 0.254, 20.844], [5.036, 9.104, 19.837], [3.364, 7.3, 24.555], [0.69, 2.014, 20.126], [5.876, 5.456, 16.299], [4.888, 0.23, 20.971], [10.028, 5.016, 16.574], [6.211, 9.04, 22.541], [6.171, 7.294, 24.498], [2.906, 3.755, 18.403], [5.068, 3.826, 20.91], [6.166, 3.796, 24.496], [2.212, 5.549, 24.128], [7.111, 1.676, 19.772], [0.96, 2.042, 22.54], [2.723, 4.85, 20.201], [9.388, 3.929, 18.088], [6.211, 5.544, 22.54], [3.119, 4.57, 13.856], [0.961, 5.542, 22.542], [10.464, 3.706, 20.95], [9.609, 2.041, 18.806], [3.359, 0.3, 24.547], [8.932, 2.041, 22.732], [9.831, 9.038, 18.896], [0.921, 7.293, 24.503], [0.917, 0.298, 24.498], [6.959, 8.984, 19.251], [6.245, 7.146, 17.225], [6.473, 6.238, 19.076], [10.049, 0.292, 23.023], [8.229, 0.325, 18.736], [7.583, 3.488, 17.189], [2.726, 2.002, 19.51], [3.136, 1.351, 16.624], [8.327, 7.027, 17.263], [1.428, 2.446, 14.967], [4.548, 0.384, 18.577], [0.754, 10.401, 15.245], [3.635, 1.913, 13.752], [3.124, 2.511, 15.42], [9.034, 6.452, 14.727], [7.258, 10.296, 15.854], [8.465, 7.342, 19.492], [1.073, 0.488, 18.355], [8.845, 10.067, 16.583], [6.664, 0.671, 17.091], [5.936, 3.774, 16.846], [0.287, 7.588, 16.534], [1.03, 6.068, 12.91], [3.005, 3.925, 16.394], [2.665, 6.687, 15.527], [3.442, 1.251, 12.14], [2.862, 0.15, 18.28], [2.538, 6.048, 13.88], [0.717, 1.049, 12.827], [2.807, 10.326, 12.319]]}, "structure_after_r2SCAN": {"cell_angstrom": [10.5, 10.5, 30.0], "elements": "Si O O Si O O Si O O O O O O O O O O O Si Si O Si O O O O Si Si O O Si O O Si Si O Si O Si Si O O O O Si Si O O O O O O O Si Si O O O Si Si Si O O Si O O O Si O O O Si O Hf Hf O Hf O O O Hf O O Hf O O O O O O Hf Hf Hf O O O O Hf O Hf Hf O O Hf Hf O O Hf O Hf Hf O Hf O Hf O Hf O O O O O Hf O O Hf O O O Hf O O O O O O O O O O O Hf O Hf Lu O O O O O O O O V O V Lu O O O V O O O O V V V O O", "tags": "11011001011100100110111101100100010001010000011110010010001101101000101011122212211221222112121122221112122112222112111122112212112121122122111211111111111111111111111111", "positions_angstrom": [[5.312, 9.764, 11.012], [3.46, 6.86, 9.882], [6.627, 9.704, 5.588], [10.229, 0.994, 11.414], [6.74, 7.105, 9.904], [6.718, 4.893, 7.782], [4.509, 2.993, 8.495], [5.898, 2.88, 9.29], [7.6, 8.615, 7.88], [3.048, 7.082, 12.499], [5.107, 5.734, 11.416], [7.148, 0.833, 14.152], [5.556, 5.339, 5.445], [1.045, 4.351, 6.106], [4.053, 9.715, 9.985], [8.348, 3.036, 8.446], [1.243, 9.675, 5.719], [7.31, 4.637, 10.421], [0.519, 6.012, 11.107], [0.204, 8.68, 6.496], [5.062, 8.349, 11.755], [8.282, 1.823, 13.451], [3.667, 5.55, 17.936], [0.796, 7.488, 10.432], [4.457, 6.346, 7.565], [8.144, 3.425, 13.249], [4.168, 7.041, 11.328], [7.862, 9.688, 6.665], [9.864, 2.401, 6.408], [1.349, 4.756, 10.481], [4.021, 10.445, 8.605], [7.293, 3.114, 5.997], [2.915, 6.08, 5.472], [1.262, 3.16, 10.075], [3.371, 5.82, 8.627], [4.822, 3.277, 6.916], [7.117, 3.914, 9.026], [8.726, 1.043, 12.065], [1.555, 5.878, 6.361], [6.669, 5.969, 11.062], [3.652, 4.265, 9.045], [3.831, 10.454, 5.484], [1.917, 5.953, 7.943], [3.85, 1.557, 8.694], [6.113, 4.17, 6.443], [0.473, 1.233, 14.305], [6.707, 9.709, 10.198], [0.903, 3.731, 18.236], [5.144, 0.723, 11.712], [1.891, 1.73, 6.337], [5.171, 9.845, 7.623], [2.517, 2.376, 10.834], [8.015, 0.734, 7.154], [0.844, 2.901, 6.842], [9.566, 6.498, 15.997], [9.223, 9.119, 5.987], [2.683, 10.059, 7.769], [0.941, 3.118, 8.455], [0.005, 8.765, 9.724], [7.481, 8.469, 9.479], [2.395, 0.167, 6.282], [9.479, 5.624, 11.145], [6.485, 8.763, 15.634], [8.362, 2.306, 6.975], [0.167, 10.222, 10.483], [4.749, 7.971, 5.566], [0.517, 7.113, 6.104], [4.431, 6.442, 5.95], [8.974, 8.399, 10.032], [0.293, 8.938, 8.103], [10.44, 2.409, 10.661], [5.069, 9.499, 6.024], [10.162, 7.127, 20.622], [5.326, 1.837, 19.886], [0.743, 8.788, 20.05], [3.599, 8.866, 22.429], [4.716, 7.117, 22.718], [6.081, 0.114, 24.19], [4.552, 7.194, 20.544], [3.597, 5.371, 22.429], [4.714, 0.116, 22.715], [9.4, 5.282, 18.966], [9.46, 1.7, 14.585], [7.38, 8.86, 23.818], [3.599, 1.868, 22.427], [2.724, 9.43, 19.585], [8.849, 5.363, 22.429], [6.125, 1.86, 22.231], [8.524, 0.11, 24.24], [7.332, 6.284, 12.484], [8.89, 5.304, 13.023], [2.131, 8.864, 23.822], [4.732, 5.399, 19.716], [3.275, 3.618, 24.241], [1.542, 7.083, 18.928], [5.013, 3.29, 18.133], [8.524, 3.608, 24.239], [4.714, 3.619, 22.715], [8.528, 7.112, 24.246], [7.376, 1.859, 23.816], [0.282, 9.47, 16.739], [4.532, 7.953, 17.741], [2.403, 9.222, 16.997], [2.128, 1.866, 23.817], [2.671, 7.137, 17.22], [0.832, 3.617, 24.191], [8.85, 8.86, 22.429], [0.773, 5.295, 20.048], [5.258, 2.796, 15.459], [9.968, 7.112, 22.721], [9.964, 3.611, 22.716], [0.879, 8.855, 22.238], [7.379, 5.361, 23.818], [10.312, 0.095, 20.557], [5.032, 8.906, 19.601], [3.28, 7.119, 24.248], [0.596, 1.831, 19.851], [5.796, 5.445, 16.037], [4.867, 0.06, 20.673], [9.964, 4.94, 16.18], [6.127, 8.858, 22.234], [6.087, 7.112, 24.192], [2.854, 3.534, 18.064], [5.014, 3.665, 20.636], [6.082, 3.615, 24.19], [2.128, 5.367, 23.821], [7.107, 1.523, 19.54], [0.875, 1.86, 22.233], [2.662, 4.6, 19.892], [9.392, 3.797, 17.705], [6.126, 5.362, 22.233], [3.025, 4.596, 13.495], [0.876, 5.36, 22.236], [10.396, 3.548, 20.626], [9.548, 1.926, 18.482], [3.274, 0.118, 24.24], [8.848, 1.859, 22.426], [9.75, 8.867, 18.637], [0.837, 7.111, 24.196], [0.833, 0.116, 24.191], [6.912, 8.817, 18.929], [6.234, 7.13, 16.933], [6.416, 6.103, 18.752], [9.964, 0.111, 22.716], [8.228, 0.171, 18.504], [7.538, 3.466, 16.869], [2.65, 1.798, 19.289], [3.006, 1.605, 16.676], [8.312, 6.958, 16.997], [1.376, 2.481, 14.82], [4.506, 0.252, 18.309], [0.807, 10.398, 15.108], [3.597, 1.898, 13.652], [3.076, 2.551, 15.27], [9.094, 6.645, 14.482], [7.252, 10.299, 15.616], [8.408, 7.147, 19.209], [0.968, 0.295, 18.203], [8.843, 9.994, 16.321], [6.684, 0.632, 16.897], [5.89, 3.767, 16.604], [0.335, 7.476, 16.403], [0.706, 5.916, 12.8], [3.015, 4.036, 16.056], [2.581, 6.606, 15.273], [3.439, 1.287, 12.03], [2.818, 0.023, 18.196], [2.34, 6.012, 13.657], [0.682, 1.046, 12.728], [2.755, 10.382, 12.157]]}, "run_times": ["melt and quench of 2 cells with the learned potential PET-MAD, 64 runs (170 atoms): 2,165 to 5,495 s each on 4 vCPUs (AMD EPYC, Intel Xeon).", "r²SCAN relaxation, 128 runs (170 atoms): 115 to 897 s each on 16 vCPUs (AMD EPYC, Intel Xeon).", "HSE06 single point, 4 runs (170 atoms): 672 to 1,406 s each on 16 vCPUs (AMD EPYC, Intel Xeon)."]}